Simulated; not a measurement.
{"formula": "Y6Sn2BiSe3", "space_group": "C2/m", "property": "orbital make-up of the electronic states", "method": {"name": "r²SCAN+rVV10, with Löwdin's projections of the states", "program": "our DFT code", "known_error": "In our tests on 61 crystals, our DFT code and VASP agreed within 0.05 eV on a centre and 1 point on a share nine times in ten, but another choice of orbitals often changes a share by 10 to 60% of itself, and typically moves a centre by 0.1 eV, or by 0.3 for an early metal's d and 0.7 for a metal's p."}, "notes": ["Our DFT code projects the states on free atoms' orbitals, made orthogonal by Löwdin's method, and our own script averages over energy, so counts and shares are approximate.", "A shell's centre is the mean energy of the middle 80% of its filled states, over all its element's atoms, and its marks are the means around their 10% and 90% points. Its count includes its share of the bonds, so a formally empty shell has one too.", "Energies are from the Fermi level, and states are counted down to −17 eV. A shell may have gaps between its marks, so its centre is a mean and needn't be a level. Weight in a distant band can pull a mark far out, and the centre too.", "Densities of states are of both spins, and are converged to about 5%, except beside narrow peaks and in dips. Those at the Fermi level are averaged over about 0.1 eV, so beside a steep edge they take in its tail.", "The rest of the states lies in shells that aren't named, such as most elements' outer s, or in no orbital, as between the atoms. Most metals' empty p shells aren't projected on, so their neighbours' counts and shares take in part of that weight.", "The d shell of Y is wide enough to take in part of the neighbours' states, so its weight in the filled states and at the Fermi level can be too high.", "These states are calculated without spin–orbit coupling, which would split Bi 6p, Se 4p and Sn 5p."], "structure": {"cell": {"a": 18.509, "b": 4.254, "c": 8.491, "beta": 102.83}, "sites": [["Y", "4i", 0.1662, 0, 0.5858], ["Y", "4i", 0.1705, 0, 0.085], ["Y", "4i", 0.4991, 0, 0.7401], ["Sn", "4i", 0.3333, 0, 0.6665], ["Bi", "2a", 0, 0, 0], ["Se", "2c", 0, 0, 0.5], ["Se", "4i", 0.335, 0, 0.1661]], "relaxed_in": "r²SCAN+rVV10", "starting_structure": "a calculated one from the Alexandria database"}, "values": {"filled_shells": {"Y 4d": {"electrons_per_atom": 2.0, "centre_eV": -2.94, "lower_mark_eV": null, "upper_mark_eV": -0.7}, "Sn 5s": {"electrons_per_atom": 1.3, "centre_eV": -7.38, "lower_mark_eV": -7.9, "upper_mark_eV": -5.9}, "Sn 5p": {"electrons_per_atom": 3.2, "centre_eV": -1.73, "lower_mark_eV": -3.4, "upper_mark_eV": -0.8}, "Bi 6s": {"electrons_per_atom": 1.6, "centre_eV": -11.32, "lower_mark_eV": -11.5, "upper_mark_eV": -10.7}, "Bi 6p": {"electrons_per_atom": 3.8, "centre_eV": -2.66, "lower_mark_eV": -4.1, "upper_mark_eV": -1.5}, "Se 4p": {"electrons_per_atom": 4.7, "centre_eV": -4.71, "lower_mark_eV": -5.5, "upper_mark_eV": -3.6}}, "states_at_the_fermi_level_per_eV_per_atom": 0.22, "mean_states_per_eV_per_atom_in_ranges_from_the_fermi_level": {"−1.5 to 0 eV": 0.37, "−0.3 to 0 eV": 0.2, "0 to 0.3 eV": 0.3, "0 to 1.5 eV": 0.46}, "shares_at_the_fermi_level_percent": {"Y 4d": 73, "Sn 5p": 13, "Se 4p": 5, "Bi 6p": 3, "the rest": 5}, "states_at_the_fermi_level_per_eV_per_atom_of_its_element": {"Y 4d": 0.32, "Sn 5s": 0.001, "Sn 5p": 0.17, "Bi 6s": 0.002, "Bi 6p": 0.091, "Se 4p": 0.048}}, "ground_state": {"method": "r²SCAN+rVV10", "program": "our DFT code", "energy_above_hull_meV_per_atom": 32, "magnetic_order": "none"}, "notes_on_the_results": {"notes": ["Part of Y 4d lies far down, among the s bands, which pull its lower mark down to −8.3 eV, so that isn't given as a value.", "Within 1.5 eV of the Fermi level the density of states, per eV and atom and averaged over about 0.1 eV, is highest (0.78) at the upper end of that range. Within 1.5 eV of the Fermi level it is lowest (0.18) at −0.30 eV."]}, "run_times": {"this_property": ["Our DFT code, r²SCAN+rVV10 single point with density of states (12 atoms, 405 k-points, 2,048-point k-mesh for the density of states): 1.8 min on 16 vCPUs (AMD EPYC)."]}}